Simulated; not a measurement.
{"formula": "Cu2ZnSnS4", "space_group": "Pmn2_1", "property": "core-level shift in X-ray photoemission", "of": {"line": "Sn 3d", "reference": "white tin, in space group 141"}, "method": {"name": "r²SCAN without spin–orbit coupling, with a core electron taken out of one atom in a supercell of 32 atoms, and the valence electrons relaxed (ΔSCF). Our own script subtracts the reference crystal's result", "program": "VASP 6.6.1, with our DFT code and pydefect 0.10.1 for a charged supercell's images", "known_error": "In our tests on 31 lines of mostly covalent crystals with a gap and no oxygen or halogen, it missed the measured shifts by 0.3 eV on average, usually too high, and by about 0.9 in diamond, AlN and ZnS, while in ionic oxides most shifts were about 1 eV too high."}, "notes": ["The hole leaves the supercell charged. The screening part includes a correction of +0.27 eV for its periodic images, with the electrons' permittivity of 8.3 to 9.3 that our DFT code gives in r²SCAN.", "Counted from the valence band's top, as the known error's measurements of such crystals are too, a shift tells as much of that top as of the atom's charge. Counted from the Fermi level, as most spectra are, the line would lie higher by up to that top's real distance from the conduction band. The top is r²SCAN's, whose error differs between kinds of state, so a small shift between two crystals with unlike tops may be the functional's.", "A positive shift is a higher binding energy than the reference's. The initial-state part is from the level's depth in the ground state, and the screening part is positive where the hole is screened less well than in the reference. Satellites, vibrations and surfaces are left out.", "The level's depth is from the crystal's own cell, and the screening part from two runs of the supercell with the same settings, with the hole and without. There the hole's atom is a species of its own, and the others may have softer PAW files.", "The reference was calculated at its measured structure.", "The remaining notes are on the crystal's structure and ground state.", "A real form can lie above another if it is made at high pressure or temperature. DFT can also misrank two forms, as r²SCAN puts rutile above anatase, and hcp Co above bcc.", "r²SCAN puts Cu's and Ag's filled d levels too high, so such a compound's gap is typically 0.6 to 1.1 eV too narrow, and can close."], "caution": "The crystal's structure or ground state is in some doubt; see the notes after the results.", "structure": {"cell": {"a": 7.607, "b": 6.615, "c": 6.304}, "sites": [["Cu", "4b", 0.2508, 0.1683, 0], ["Zn", "2a", 0, 0.3341, 0.4953], ["Sn", "2a", 0, 0.664, 0.9957], ["S", "2a", 0, 0.3177, 0.867], ["S", "2a", 0, 0.671, 0.383], ["S", "4b", 0.2432, 0.1554, 0.3628]], "relaxed_in": "r²SCAN", "starting_structure": "a calculated one from the Materials Project"}, "values": {"binding_energy_from_the_valence_band_top_eV": 486.48, "binding_energy_shift_eV": 1.58, "initial_state_part_eV": 0.88, "screening_part_eV": 0.7, "counted_from": "the valence band's top", "reference_counted_from": "the Fermi level"}, "ground_state": {"method": "r²SCAN", "program": "our DFT code", "energy_above_hull_meV_per_atom": 10, "magnetic_order": "none"}, "notes_on_the_results": {"notes": ["The remaining notes are on the crystal's structure and ground state.", "Another structure of this formula, a measured one (COD 4328658) in space group I-4, lies 8 meV per atom below the crystal."]}, "run_times": {"this_property": ["Our DFT code, r²SCAN DFPT permittivity and Born charges with their ground state (16 atoms, 96 k-points, further k-points of its own for the field's response): 1.8 min on 16 vCPUs (AMD EPYC).", "pydefect, image-charge correction: 2 s on 4 vCPUs (AMD EPYC).", "Its runs, timed or not, include those on its reference."]}}